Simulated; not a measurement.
{"formula": "BaRh2Si9", "space_group": "C2/c", "property": "point defect", "of": {"defect": "P on Si's site", "site": ["Si", "4e", 0, 0.7504, 0.25]}, "method": {"name": "DD-RSH-CAM supercell at one k-point, with the atoms held where r²SCAN left them after a search in PBEsol, and corrected for its size", "program": "VASP 6.6.1, with our DFT code for the band gap and the permittivities, and pydefect 0.10.1 for the correction", "known_error": "Seventeen donors' levels were 0.19 eV from measured ones on average, but the six deeper than 0.1 eV were 0.4 off and the worst 1.7."}, "notes": ["Only the nearest neighbours are listed, so longer bonds may be left out.", "A shallow level's depth isn't the hybrid's own, since the model takes its mass and permittivity from the study in r²SCAN.", "The remaining notes are on the crystal's structure and ground state.", "In an intermetallic compound, boride, carbide or silicide of a transition metal, the gap in r²SCAN can be too wide as well as too narrow."], "caution": "Some of these results are doubtful; see the notes after them.", "values": {"host_band_gap_eV": 0.17, "stable_charges": [1, 0], "further_charges_may_be_stable": true, "transition_levels": [{"charges": "+1/0", "above_valence_band_eV": 0.17, "below_conduction_band_eV": 0.0, "kind": "shallow donor"}]}, "structure": {"cell": {"a": 6.235, "b": 21.366, "c": 6.249, "beta": 90.36}, "sites": [["Ba", "4e", 0, 0.1869, 0.25], ["Rh", "4e", 0, 0.569, 0.25], ["Rh", "4e", 0, 0.9318, 0.25], ["Si", "4e", 0, 0.7504, 0.25], ["Si", "8f", 0.0006, 0.3402, 0.5248], ["Si", "8f", 0.1264, 0.0435, 0.1113], ["Si", "8f", 0.128, 0.4555, 0.3889], ["Si", "8f", 0.2267, 0.159, 0.7528]], "relaxed_in": "r²SCAN", "starting_structure": "a calculated one from the Materials Project"}, "ground_state": {"method": "r²SCAN", "program": "our DFT code", "energy_above_hull_meV_per_atom": 11, "magnetic_order": "none"}, "notes_on_the_results": {"notes": ["Those differ slightly, which adds to the error of any difference between the runs, and can by itself fail a check.", "Charges from +1 to −1 were calculated, in a supercell of 96 atoms whose images lie 12.5 Å apart. There, at one mean-value k-point, away from Γ, VASP relaxed eleven defect structures with PBEsol, and then, with r²SCAN, the best at each charge that the defect held. A relaxation stops, often at its first step in the second functional, once it is predicted to gain under 4 meV more in the first or 8 meV in the second, and that gain is counted. One that runs out of steps may have up to 50 meV left. The size correction (after Kumagai and Oba) uses a static permittivity of 30 to 45 by axis, from our DFT code's perturbation theory with r²SCAN. That functional gives this crystal a direct gap of only 0.30 eV, so the permittivity is a rough one, from a coarse k-mesh that avoids the points of high symmetry. Of three sites it is on the one that is lowest at a charge of +1, by 0.44 and 0.62 eV in PBEsol. Its other charges were started only there, and on another site its levels may differ. Of the five sites that Si has, only three were calculated.", "VASP then ran DD-RSH-CAM on two of the defect's structures and on the perfect cell, with the atoms held. Those are the states that were stable in r²SCAN or might become so, and the hybrid hasn't tested any other charge. The valence-band top is the perfect cell's highest level, moved by r²SCAN's step from its k-point to the true top, and the gap of 0.2 eV is DD-RSH-CAM's by our DFT code. DD-RSH-CAM's share of exact exchange falls from 100% at short range to 4% at long range, which is the inverse of the crystal's electronic permittivity, and is half way between at 0.4 Å. Where a band edge is made of d levels whose shell isn't full, DD-RSH-CAM's gap can be far too wide: by 1 to 3 eV in the monoxides from MnO to NiO (Liu et al., 2020, J. Phys.: Condens. Matter 32, 015502). In our tests it is 0.7 eV too wide in TiO₂, whose shell is empty, and in LiCoO₂, whose cobalt has no moment, it is 6.5 eV where HSE06 gives 4.2.", "As the Fermi level rises through the gap, the defect's charge goes from +1 to 0. (+1/0) is shallow: no deeper state of its electron was found, and a hydrogen-like model with a calculated band mass of 0.64 free-electron masses binds it by under 0.01 eV. No negative state was found to be stable in the gap.", "Counting from the valence-band top, the study from r²SCAN's energies, in HSE06's gap of 0.3 eV, has (+1/0) shallow, under 0.01 eV from the conduction-band bottom by a hydrogen-like model.", "At a charge of +1, it has 4 Si at 2.41 Å, where Si had 4 Si at 2.39 Å.", "In DD-RSH-CAM some of the charge is in a band at a charge of 0, so that state is left out.", "This method can miss carriers that trap themselves on low-spin Co in its oxides, so it may miss one on Rh here, and a shallow level may in truth be deep. At a charge of −1 the extra electrons spread widely from each of the search's usual starting structures that settled in PBEsol, whose conduction band lies too low. So three distorted starting structures were relaxed again at a k-point where that band lies 0.21 eV higher. None gave a settled structure with those electrons localised in the gap. A DX centre isn't ruled out.", "These further numbers aren't settled. A state at a charge of 0 isn't counted, since some of the charge is in a band. If it is counted, then by DD-RSH-CAM's own states, at +1 and 0, (+1/0) lies 0.18 eV inside the conduction band. The energy of so spread an electron depends on the cell. At its one k-point, the perfect crystal's lowest empty level lies 0.32 eV above the conduction-band bottom, and the electron gains up to 0.06 eV by exchange with itself."]}, "run_times": {"this_property": ["Our DFT code, r²SCAN DFPT permittivity and Born charges with their ground state (24 atoms, 96 k-points, further k-points of its own for the field's response): 3.2 min on 16 vCPUs (AMD EPYC 9R45).", "Our DFT code, RPA@r²SCAN dielectric matrix at one q-point with its ground state (24 atoms, 3 k-points, 1,737 empty bands, 150 eV screening cutoff): 1.7 min on 16 vCPUs (Intel Xeon).", "Our DFT code, DD-RSH-CAM single point (24 atoms, 36 k-points): 2.1 min on 32 vCPUs (Intel Xeon).", "Our DFT code, DD-RSH-CAM's screened stand-in single point with band energies, 3 runs (24 atoms, 36 k-points): from 2.9 min (bands at 5 k-points) to 4.9 min (bands at 10 k-points) on 32 vCPUs (Intel Xeon), summing to 12 min.", "Our DFT code, r²SCAN single point (24 atoms, 24 k-points): 6 s on 4 vCPUs (AMD EPYC 9R45).", "Our DFT code, HSE06 single point with band energies, 3 runs (24 atoms, 36 k-points): from 2.4 min (bands at 5 k-points) to 3.9 min (bands at 10 k-points) on 32 vCPUs, summing to 8.8 min.", "Our DFT code, r²SCAN single point with band energies (24 atoms, 48 k-points, bands at 4 k-points): 24 s on 4 vCPUs (Intel Xeon Platinum 8375C).", "Our DFT code, r²SCAN DFPT permittivity and Born charges with their ground state (24 atoms, 36 k-points): 35 min on 4 vCPUs (Intel Xeon).", "Our DFT code, r²SCAN DFPT Γ-point phonons with their ground state (24 atoms, 36 k-points): 3.8 min on one H100 GPU.", "pydefect, finite-size charge corrections, 11 runs: 2 to 4 s each on 4 vCPUs, summing to 28 s.", "Its runs, timed or not, include those on the perfect crystal, and the semilocal search for the defect's structures."]}}